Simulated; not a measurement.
{"formula": "Cs2PoBr4Cl2", "space_group": "I4/mmm", "property": "Bader charges", "method": {"name": "r²SCAN+rVV10, with Bader's analysis of the density", "program": "our DFT code", "known_error": "In our tests on over 100 crystals, our DFT code's and VASP's mean charges of an element differed by 0.01 e in the median, and by about 0.3 e at most, in perchlorates, where our DFT code's match a calculation with all the electrons."}, "notes": ["A Bader charge is not an oxidation state: in a salt it's usually smaller, and in an alloy it also counts how the atoms share the space.", "Our own script averages the atoms' charges, and gives any maximum of the density on a bond between two like atoms of a non-metal or metalloid to those atoms.", "The values leave out spin–orbit coupling.", "The remaining notes are on the crystal's structure and ground state.", "Nearly all the compounds of Po from which the hull is built are copies of like elements' compounds, so a missing competing phase is likelier than usual.", "Without spin–orbit coupling, the gap in r²SCAN+rVV10 of a compound of Pb, Bi or Po can be far wider than the real one, as it is in PbTe and Bi₂Te₃.", "With spin–orbit coupling a gap in r²SCAN+rVV10 is usually too narrow, so it needn't be nearer the real one than the gap without."], "values": {"mean_charges_e": {"Cs": 0.87, "Po": 1.76, "Br": -0.56, "Cl": -0.63}, "mean_basin_volumes_Å3": {"Cs": 38.2, "Po": 19.6, "Br": 38.0, "Cl": 33.5}}, "structure": {"cell": {"a": 7.653, "c": 10.761}, "sites": [["Cs", "4d", 0, 0.5, 0.25], ["Po", "2a", 0, 0, 0], ["Br", "8h", 0.2554, 0.2554, 0], ["Cl", "4e", 0, 0, 0.2429]], "relaxed_in": "r²SCAN+rVV10", "starting_structure": "a guess, made by putting other elements into another crystal's structure, with its cell estimated from like compounds, by learned potentials and a fit to DFT's volumes"}, "ground_state": {"method": "r²SCAN+rVV10", "program": "our DFT code", "energy_above_hull_meV_per_atom": 4, "magnetic_order": "none"}, "run_times": {"this_property": ["Our DFT code, r²SCAN+rVV10 single point with Bader charges (9 atoms, 5×5×5 k-mesh): 26 s on 4 vCPUs (Intel Xeon)."]}}